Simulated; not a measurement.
{"formula": "MgRuIn", "space_group": "Cmcm", "property": "optical response and colour of a metal", "method": {"name": "r²SCAN", "program": "dft", "known_error": "In our tests on 21 metals, its reflectance near 633 nm missed the measured one by 4 percentage points in the median, but by 19 to 28 in copper, TiN and AuAl₂, and in an earlier test by 38 in VN."}, "notes": ["The spectrum is that of independent particles, without local fields or spin–orbit coupling. The free electrons' damping isn't calculated, but taken as 0.1 eV. The transitions between bands are smeared by 0.1 eV, and their lifetimes, which would smooth peaks and dips, are left out.", "A reflectance is a flat surface's at normal incidence, and the colour is that of its mirror reflection in daylight. They and ε are means over polarisations. The film is free-standing and has that mean ε, and the sunlight is AM1.5G. The sphere is far smaller than the wavelength, and a value for a range is a mean over photon energy. The dip is the lowest clear local minimum from 390 to 750 nm, and its place is only rough.", "The lowest plasmon is taken as the first energy at which ε₁ rises through zero with an ε₂ under 2, or under 5 if that zero is sharp. The strongest peak of energy loss can lie far higher. Over 8 eV ε₁ often grazes zero, so the plasmon can be many eV wide, and another zero could have counted. Its energy hasn't been tested against measurement."], "values": {"unscreened_plasma_energy_of_free_electrons_eV": 3.58, "least_unscreened_plasma_energy_over_polarisations_eV": 3.18, "polarisation_of_plasmon_and_onset": "along c", "lowest_plasmon_eV": 15.36, "interband_onset_eV": null, "reflectance_percent": {"450 nm": 45, "550 nm": 49, "633 nm": 46, "650 nm": 45}, "permittivity_at_633_nm": {"ε1": 9.0, "ε2": 18}, "dip_in_reflectance": {"wavelength_nm": 390, "reflectance_percent": 39}, "interband_ε2": {"0.5 eV": 29, "0.75 eV": 23, "1 eV": 14, "1.25 eV": 14, "1.5 eV": 16, "2 eV": 18, "3 eV": 12, "5 eV": 9.1}, "colour_CIELAB": {"L*": 75, "a*": -2, "b*": 4, "C*": 4}, "sunlight_absorbed_by_an_opaque_piece_percent": 52, "daylight_through_a_10_nm_film_percent": 25, "width_of_hyperbolic_range_eV": 0.0, "absorption_of_a_small_sphere_in_water_um2_per_um3": {"400 to 700 nm": 14, "700 to 1350 nm": 6.1}, "mean_interband_ε2_from_800_to_2500_nm": 19}, "structure": {"cell": {"a": 4.611, "b": 9.846, "c": 4.636}, "sites": [["Mg", "4c", 0, 0.101, 0.25], ["Ru", "4c", 0, 0.7502, 0.25], ["In", "4c", 0, 0.3954, 0.25]], "relaxed_in": "r²SCAN", "starting_structure": "a calculated one from the Alexandria database"}, "ground_state": {"method": "r²SCAN", "program": "dft", "energy_above_hull_meV_per_atom": 90, "magnetic_order": "none"}, "notes_on_the_results": {"notes": ["The free electrons' plasma energy is 3.58 eV (3.2 along a, 3.7 along b and 3.8 along c). The plasmon is given for light polarised along c, where the crystal conducts best. That polarisation's ε₁ first rises through zero at 0.91 eV, but with an ε₂ of 12 that is too damped to count as a plasmon. The lowest zero that is sharp, or has little loss, is the plasmon at 15.36 eV.", "Up to 8 eV, the mean ε₂ of the transitions between bands has local peaks of 31 at 0.6 eV, 19 at 2.1 eV and 17 at 4.0 eV. For light polarised along c, the ε₂ of the transitions between bands is already over 1 at 0.3 eV, the lowest energy that is looked at, so no onset is given. A clear window, in which it stays under 1 just above the plasmon, is looked for only where the plasmon lies under 5 eV.", "At 633 nm, depending on the polarisation, it reflects 50% along a, 40% along b and 48% along c, a contrast of 10 points.", "The absorption of a small sphere of it in water has no strong, clear peak between 0.5 and 5 eV, but rises to 55 μm² per μm³ by 5 eV. The sphere's plasmon needs ε₁ near −3.5 and a small ε₂.", "From 3.27 eV to 4.14 eV, ε₁ is negative for one polarisation and positive for another, and that is the widest of several such stretches. But to count as hyperbolic it has to be larger in size than ε₂ in both, and no such range is 0.05 eV wide. Within that stretch it comes nearest at 3.97 eV, where ε is 3.5 + 18i along a, −5.7 + 15i along b and 7.6 + 19i along c."]}, "run_times": {"this_property": ["r²SCAN single point with independent-particle optics (6 atoms, 640 k-points, 320-point k-mesh for the optics, 82 bands, k·p interpolation between the k-points): 1.9 min on 4 vCPUs (Intel Xeon)."]}}